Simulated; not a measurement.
{"formula": "Dy7Co4InGe12", "space_group": "P4/m", "property": "optical response and colour of a metal", "method": {"name": "r²SCAN", "program": "our DFT code", "known_error": "In our tests on 21 metals, its reflectance near 633 nm missed the measured one by 4 percentage points in the median, but by 19 to 28 in copper, TiN and AuAl₂, and in an earlier test by 38 in VN."}, "notes": ["The spectrum is that of independent particles, without local fields or spin–orbit coupling. The free electrons' damping isn't calculated, but taken as 0.1 eV. The transitions between bands are smeared by 0.1 eV, and their lifetimes, which would smooth peaks and dips, are left out.", "A reflectance is a flat surface's at normal incidence, and the colour is that of its mirror reflection in daylight. They and ε are means over polarisations. The film is free-standing and has that mean ε, and the sunlight is AM1.5G. The sphere is far smaller than the wavelength, and a value for a range is a mean over photon energy.", "The 4f electrons of Dy are held in the core, so every transition from or to them is missing.", "The lowest plasmon is taken as the first energy at which ε₁ rises through zero with an ε₂ under 2, or under 5 if that zero is sharp. The strongest peak of energy loss can lie far higher. Over 8 eV ε₁ often grazes zero, so the plasmon can be many eV wide, and another zero could have counted. Its energy hasn't been tested against measurement.", "The remaining notes are on the crystal's structure and ground state.", "Dy is calculated as trivalent, with its 4f electrons held in the core, so their moment and levels are left out. Its PAW file is pslibrary's, regenerated with an added f projector that was set by agreement with VASP."], "structure": {"cell": {"a": 10.315, "c": 4.167}, "sites": [["Dy", "1a", 0, 0, 0], ["Dy", "2f", 0, 0.5, 0.5], ["Dy", "4k", 0.3211, 0.3255, 0.5], ["Co", "4j", 0.1176, 0.7231, 0], ["In", "1c", 0.5, 0.5, 0], ["Ge", "4j", 0.1122, 0.2868, 0], ["Ge", "4j", 0.2124, 0.5152, 0], ["Ge", "4k", 0.0639, 0.8032, 0.5]], "relaxed_in": "r²SCAN", "starting_structure": "a measured one from the Crystallography Open Database"}, "values": {"unscreened_plasma_energy_of_free_electrons_eV": 2.44, "least_unscreened_plasma_energy_over_polarisations_eV": 1.64, "polarisation_of_plasmon_and_onset": "along c", "lowest_plasmon_eV": 16.34, "interband_onset_eV": null, "reflectance_percent": {"450 nm": 48, "550 nm": 52, "633 nm": 51, "650 nm": 51}, "permittivity_at_633_nm": {"ε1": 6.8, "ε2": 22}, "interband_ε2": {"0.5 eV": 44, "0.75 eV": 28, "1 eV": 27, "1.25 eV": 23, "1.5 eV": 25, "2 eV": 21, "3 eV": 17, "5 eV": 11}, "colour_CIELAB": {"L*": 77, "a*": 0, "b*": 3, "C*": 3}, "sunlight_absorbed_by_an_opaque_piece_percent": 47, "daylight_through_a_10_nm_film_percent": 21, "width_of_hyperbolic_range_eV": 0.0, "absorption_of_a_small_sphere_in_water_um2_per_um3": {"400 to 700 nm": 12, "700 to 1350 nm": 4.7}, "mean_interband_ε2_from_800_to_2500_nm": 27}, "ground_state": {"method": "r²SCAN", "program": "our DFT code", "energy_above_hull_meV_per_atom": 0, "magnetic_order_without_4f_moments": "none"}, "notes_on_the_results": {"notes": ["The free electrons' plasma energy is 2.44 eV (1.6 across c and 3.5 along c). The plasmon is given for light polarised along c, where the crystal conducts best. That polarisation's ε₁ first rises through zero at 1.16 eV, but with an ε₂ of 17 that is too damped to count as a plasmon. The lowest zero that is sharp, or has little loss, is the plasmon at 16.34 eV.", "For light polarised along c, the ε₂ of the transitions between bands is already over 1 at 0.3 eV, the lowest energy that is looked at, so no onset is given. A clear window, in which it stays under 1 just above the plasmon, is looked for only where the plasmon lies under 5 eV.", "At 633 nm, depending on the polarisation, it reflects 52% across c and 49% along c, a contrast of 3 points.", "The absorption of a small sphere of it in water has no strong, clear peak between 0.5 and 5 eV, but rises to 47 μm² per μm³ by 5 eV. The sphere's plasmon needs ε₁ near −3.5 and a small ε₂.", "From 0.33 eV to 1.16 eV, ε₁ is negative for one polarisation and positive for another, and that is the widest of several such stretches. But to count as hyperbolic it has to be larger in size than ε₂ in both, and no such range is 0.05 eV wide. Within that stretch it comes nearest at 0.70 eV, where ε is 16 + 30i across c and −16 + 30i along c."]}, "run_times": {"this_property": ["Our DFT code, r²SCAN single point with independent-particle optics (24 atoms, 126 k-points, 63-point k-mesh for the optics, 349 bands, k·p interpolation between the k-points): 1.9 min on 16 vCPUs (Intel Xeon)."]}}